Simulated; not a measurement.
{"what": "The passage of one Re atom through monolayer 1H-MoS₂ with two neighbouring empty S columns.", "series": ["Metals through monolayer 1H-MoS₂ with two neighbouring empty S columns (the metal changes)", "Re through openings in monolayer 1H-MoS₂ (the opening changes)"], "method": "Plane-wave PAW DFT in our DFT code, with a smooth cutoff about 450 eV, Gaussian smearing of 0.01 eV, a dipole correction and a search for lower electronic states at each minimum and top. Structures, and every value that names no other method, are from r²SCAN+rVV10 on Γ alone, at its own lattice constant. The values of HSE06+rVV10, rev-vdW-DF2, RPBE are single points at those structures, and not their own minima or saddles. HSE06's rVV10 has our DFT code's own fitted damping. RPBE has no dispersion. Each value under energies includes the change that r²SCAN+rVV10 gave on a Γ-centred 3×3 k-mesh. The periodic cell is neutral, with one guest, and the sheet free-standing, with no substrate, metal film or field. Energies are static, with no zero-point or thermal terms, and with collinear spin and no spin–orbit coupling.", "search": "The learned potential PET-MAD-S 1.6 proposed the structures: it dropped the atom on up to ten spots of each face (or of one, where they're alike) and put it at 16 random places in the sheet, all within 3.0 Å of the defect's middle, and relaxed 14 ways through, of which 1 had its minima relaxed in DFT. The minima and tops given here were then relaxed in r²SCAN+rVV10, with every atom free and the cell fixed, the tops by a climbing elastic band. The atom was also dropped into the widest channel in r²SCAN+rVV10 itself. The path is the lowest over all those hops, which may be joined through copies by symmetry. Hops that looked far lower than the highest weren't climbed. No search was made for a path on which one of the sheet's atoms goes on in the guest's place, so a lower route may exist.", "lab_check": "The barriers are unchecked, as we found no measured one for a metal's passage through a known opening. Against related measurements, mostly on supported sheets or bulk crystals, r²SCAN+rVV10 missed two of our marks. Taking a top under the free atom's energy plus 0.3 eV as passable, it gave 4 of 5 reported outcomes (3 of them inferred with DFT's help), but not the only one that was blocked, Au at bilayer silica. For K on graphene it gave a binding 46% (0.46 eV) stronger, and a height just over 7% lower, than those on graphite, against marks of 25% and 7%. It met our marks on 6 bond lengths in graphene's holes (1.2% off on average; 4 are EXAFS fits of N-doped carbon powders) and on adatoms' sites and magnetism (5 of 6 right, but not Co's site).", "known_errors": "The search can miss a lower path or minimum. A second one, with other random starts and twice the effort, moved 5 of 58 random cases' barriers by over 0.1 eV: one down by 0.4 eV (53%), and four up by 8 to 14%. Another learned potential led DFT to a barrier over 0.1 eV lower in 2 of 27 (by 4 to 5%), and to such a deeper minimum in 1 of 28 (by 7% of its binding). Cells about twice as large moved 10 barriers by 0.05 eV on average (1.5% of their mean, but 45% of the smallest), and their binding energies by up to 7%, though the cases that depend most on the k-mesh weren't among them. In 4 cases VASP, on the same structures, differed by up to 0.02 eV in the barrier (at most 8%) and up to 0.13 eV in the binding energy (29% of that one).", "definitions": "A minimum counts if the guest has pulled none of the sheet's atoms from its place and lies within 3.8 Å of the defect's axis, or else only where no other was found. A landing is the lowest such one that an atom dropped from that side relaxed into, which can lie within the sheet, or at which the proposed paths stopped at over 2.1 Å from the middle on that side, if the way from there has the same top. A barrier is the path's top over that landing, so it leaves out the energy to get away again afterwards. The binding energy is the free atom's and the empty sheet's, less that of the deepest minimum that counts, which needn't lie on the path. A height is over the sheet's middle plane, as that lies about the atom. The solid metal is hcp Re.", "empty_sheet": {"cell": "Mo27S50", "unstrained_lattice_constant_A": 3.172, "faces_are_alike": true, "widest_straight_channel_radius_to_the_nuclei_A": 1.66, "cell_moment_muB": {"r²SCAN+rVV10": 0.0, "HSE06+rVV10": 0.0, "rev-vdW-DF2": 0.0, "RPBE": 0.0}, "highest_filled_and_lowest_empty_level_from_the_upper_vacuum_eV": {"r²SCAN+rVV10": [-6.01, -5.29], "HSE06+rVV10": [-6.29, -5.13]}, "about": "This is the lowest form that was found from starts near the plain cut. One whose atoms have hopped to other sites could be lower.", "largest_move_as_the_opening_relaxed_A": 0.32}, "free_atom_moment_muB": {"r²SCAN+rVV10": 5.0, "HSE06+rVV10": 5.0, "rev-vdW-DF2": 5.0, "RPBE": 5.0}, "outcome": "A trap lies on the path, out of which the atom has to climb about 1.9 eV in r²SCAN+rVV10, more than the barrier from above. In r²SCAN+rVV10 the opening holds the atom 4.2 eV more tightly than the perfect sheet does, so getting away costs more than passing. In its deepest minimum the guest has taken the site of one Mo, which it has pushed 1.8 Å away. That minimum still counts, as that atom keeps at least half of its bonds.", "energies": {"barrier_from_above_eV": {"r²SCAN+rVV10": 1.55, "HSE06+rVV10": 1.51, "rev-vdW-DF2": 1.5, "RPBE": 1.75}, "binding_energy_eV": {"r²SCAN+rVV10": 5.91, "HSE06+rVV10": 5.89, "rev-vdW-DF2": 6.01, "RPBE": 4.88}, "top_over_the_free_atom_eV": {"r²SCAN+rVV10": -3.96, "HSE06+rVV10": -4.01, "rev-vdW-DF2": -4.15, "RPBE": -2.75}, "top_over_the_deepest_minimum_eV": {"r²SCAN+rVV10": 1.95, "HSE06+rVV10": 1.87, "rev-vdW-DF2": 1.86, "RPBE": 2.13}, "deepest_minimum_over_the_solid_metal_eV": {"r²SCAN+rVV10": 2.05}, "top_over_the_solid_metal_eV": {"r²SCAN+rVV10": 4.0}, "deepest_minimum_over_an_adatom_on_the_perfect_sheet_eV": {"r²SCAN+rVV10": -4.22, "HSE06+rVV10": -4.56, "rev-vdW-DF2": -4.14, "RPBE": -3.91}, "top_over_an_adatom_on_the_perfect_sheet_eV": {"r²SCAN+rVV10": -2.27, "HSE06+rVV10": -2.69, "rev-vdW-DF2": -2.29, "RPBE": -1.78}}, "agreement": {"barrier_from_above": "The 4 functionals span 0.25 eV (16% of r²SCAN+rVV10's value), and agree on the sign.", "binding_energy": "The 4 functionals span 1.13 eV (19% of r²SCAN+rVV10's value), and agree on the sign.", "top_over_the_free_atom": "The 4 functionals span 1.40 eV (35% of r²SCAN+rVV10's value), and agree on the sign."}, "landing_from_above": {"height_A": 1.31, "nearest_neighbours_A": {"Mo": [2.31, 2.51, 2.57], "S": [2.43, 2.47]}, "guest_hirshfeld_moment_muB": 0.26, "guest_bader_charge_e": -0.01, "sheet_bonds_opened": ["Mo–Mo from 2.82 to 3.66 Å"], "largest_move_of_a_sheet_atom_A": 1.02, "cell_moment_muB": {"r²SCAN+rVV10": 1.0, "HSE06+rVV10": 1.0, "rev-vdW-DF2": 1.0, "RPBE": 1.0}, "highest_filled_and_lowest_empty_level_from_the_upper_vacuum_eV": {"r²SCAN+rVV10": [-5.53, -5.11], "HSE06+rVV10": [-5.81, -4.98]}}, "deepest_minimum": {"height_A": 0.35, "nearest_neighbours_A": {"S": [2.31, 2.33], "Mo": [2.45, 2.47, 2.68, 2.88]}, "guest_hirshfeld_moment_muB": 0.31, "guest_bader_charge_e": 0.14, "sheet_bonds_opened": ["Mo–S from 2.30 to 4.21 Å"], "sheet_bonds_made": ["Mo–S from 3.59 to 2.51 Å"], "largest_move_of_a_sheet_atom_A": 1.82, "cell_moment_muB": {"r²SCAN+rVV10": 1.0, "HSE06+rVV10": 1.0, "rev-vdW-DF2": 1.0, "RPBE": 1.0}, "highest_filled_and_lowest_empty_level_from_the_upper_vacuum_eV": {"r²SCAN+rVV10": [-5.49, -5.02], "HSE06+rVV10": [-5.82, -4.93]}}, "top_of_the_path": {"height_A": -0.0, "nearest_neighbours_A": {"Mo": [2.27, 2.28, 2.61, 2.75], "S": [2.44, 2.44]}, "guest_hirshfeld_moment_muB": 0.2, "guest_bader_charge_e": -0.05, "sheet_bonds_opened": ["Mo–Mo from 2.82 to 3.33 Å"], "largest_move_of_a_sheet_atom_A": 1.04, "cell_moment_muB": {"r²SCAN+rVV10": 1.0, "HSE06+rVV10": 1.0, "rev-vdW-DF2": 1.0, "RPBE": 1.0}, "highest_filled_and_lowest_empty_level_from_the_upper_vacuum_eV": {"r²SCAN+rVV10": [-5.96, -5.37], "HSE06+rVV10": [-6.25, -5.26]}, "energy_of_bending_the_sheet_alone_eV": 3.59}, "path": {"about": "From above to below, in r²SCAN+rVV10, without the finer mesh. Energies count from the landing from above, and the images' include the smearing's entropy.", "steps": [{"minimum_eV": 0.0, "height_A": 1.31, "nearest_neighbours_A": {"Mo": [2.31, 2.51, 2.57], "S": [2.43, 2.47]}}, {"hop": "climbed", "top_eV": 0.26, "images_height_A": [1.31, 1.24, 1.26, 1.28, 1.29], "images_eV": [0.0, 0.15, 0.2, 0.26, 0.15], "images_cell_moment_muB": [1.0, 1.0, 1.0, 1.0, 1.0]}, {"minimum_eV": 0.15, "height_A": 1.29, "nearest_neighbours_A": {"Mo": [2.38, 2.42, 2.52, 3.19], "S": [2.44, 2.61]}}, {"hop": "climbed", "top_eV": 1.52, "images_height_A": [1.29, 0.94, 0.19, 0.33, -0.0, -0.08, -0.91, -1.29], "images_eV": [0.15, -0.09, 0.06, -0.33, 1.52, -0.35, 0.22, 0.15], "images_cell_moment_muB": [1.0, 1.0, 1.0, 1.0, 1.0, 1.0, 1.0, 1.0], "its_dips_relaxed": [{"minimum_eV": -0.21, "height_A": 1.0, "nearest_neighbours_A": {"Mo": [2.24, 2.47, 2.58, 3.13], "S": [2.35]}}, {"minimum_eV": -0.4, "height_A": 0.35, "nearest_neighbours_A": {"S": [2.31, 2.33], "Mo": [2.45, 2.47, 2.68, 2.88]}}]}, {"minimum_eV": 0.15, "height_A": -1.29, "nearest_neighbours_A": {"Mo": [2.38, 2.42, 2.52, 3.19], "S": [2.44, 2.61]}}, {"hop": "a copy of another by symmetry", "top_eV": 0.26, "images_height_A": [-1.29, -1.28, -1.26, -1.24, -1.31], "images_eV": [0.15, 0.26, 0.2, 0.15, 0.0], "images_cell_moment_muB": [1.0, 1.0, 1.0, 1.0, 1.0]}, {"minimum_eV": 0.0, "height_A": -1.31, "nearest_neighbours_A": {"Mo": [2.31, 2.51, 2.57], "S": [2.43, 2.47]}}], "crosses_this_far_from_the_axis_A": 1.5}, "structures": {"about": "Cartesian positions in Å, from r²SCAN+rVV10, of the guest and of 24 of the sheet's atoms about its way.", "cell": [[14.276, 8.242, 0.0], [-14.276, 8.242, 0.0], [0.0, 0.0, 17.0]], "empty": ["Mo 3.91 -3.18 0.00", "Mo 2.15 -0.56 0.00", "S 3.81 -1.35 1.55", "S 3.81 -1.35 -1.55", "S -3.83 1.38 1.56", "S -3.83 1.38 -1.55", "Mo -0.66 -0.38 0.00", "Mo -2.22 2.19 0.00", "Mo 0.59 2.14 0.00", "S 2.14 1.23 1.56", "S 2.14 1.23 -1.56", "S 0.73 3.98 1.55", "S 0.73 3.98 -1.55", "Mo 3.86 2.23 0.00", "Mo -2.27 -3.11 0.00", "S -0.71 -4.01 1.56", "S -0.72 -4.01 -1.55", "Mo 0.79 -3.02 0.00", "S 2.30 -4.04 1.55", "S 2.30 -4.03 -1.55", "S -3.89 -4.06 -1.54", "Mo -3.82 -0.41 0.00", "S -2.11 -1.22 1.58", "S -2.11 -1.22 -1.58"], "landing_from_above": ["Re 0.16 -0.05 1.18", "Mo 3.96 -3.20 0.04", "Mo 2.37 -0.60 0.11", "S 3.96 -1.40 1.63", "S 3.91 -1.41 -1.55", "S -3.91 1.34 1.52", "S -3.92 1.41 -1.63", "Mo -1.11 0.17 -0.73", "Mo -2.35 2.23 0.00", "Mo 0.73 2.24 0.15", "S 2.21 1.21 1.78", "S 2.21 1.24 -1.46", "S 0.76 4.07 1.63", "S 0.75 4.00 -1.50", "Mo 3.90 2.22 0.08", "Mo -2.30 -3.18 -0.11", "S -0.74 -4.00 1.52", "S -0.65 -4.04 -1.57", "Mo 0.86 -3.04 0.03", "S 2.33 -4.05 1.58", "S 2.35 -4.04 -1.52", "S -3.94 -4.14 -1.60", "Mo -3.94 -0.44 -0.14", "S -2.01 -1.15 1.18", "S -2.45 -1.42 -1.87"], "deepest_minimum": ["Re -0.50 -1.09 0.22", "Mo 3.87 -3.19 0.02", "Mo 2.08 -0.41 0.00", "S 3.75 -1.34 1.53", "S 3.74 -1.35 -1.52", "S -3.76 1.37 1.53", "S -3.78 1.33 -1.57", "Mo -0.44 0.83 -1.33", "Mo -2.20 2.28 -0.05", "Mo 0.74 2.40 0.07", "S 2.23 1.32 1.59", "S 2.00 1.25 -1.71", "S 0.75 4.17 1.67", "S 0.81 4.14 -1.52", "Mo 3.86 2.27 -0.01", "Mo -2.36 -3.28 0.07", "S -0.78 -4.20 1.64", "S -0.79 -4.17 -1.53", "Mo 0.68 -3.23 0.05", "S 2.31 -4.11 1.59", "S 2.30 -4.11 -1.52", "S -3.93 -4.15 -1.53", "Mo -3.76 -0.47 0.01", "S -2.21 -1.44 1.73", "S -2.06 -1.40 -1.49"], "top_of_the_path": ["Re -0.22 -1.53 0.00", "Mo 3.92 -3.24 0.00", "Mo 2.17 -0.50 0.00", "S 3.77 -1.38 1.54", "S 3.77 -1.38 -1.54", "S -3.88 1.40 1.54", "S -3.88 1.40 -1.54", "Mo -0.96 0.61 0.00", "Mo -2.40 2.50 0.00", "Mo 0.69 2.41 0.00", "S 2.22 1.33 1.54", "S 2.22 1.33 -1.54", "S 0.75 4.13 1.59", "S 0.75 4.13 -1.59", "Mo 3.90 2.27 0.00", "Mo -2.36 -3.25 0.00", "S -0.77 -4.22 1.58", "S -0.77 -4.22 -1.58", "Mo 0.90 -3.52 0.00", "S 2.45 -4.23 1.62", "S 2.45 -4.23 -1.62", "S -3.94 -4.13 -1.57", "Mo -3.82 -0.45 0.00", "S -2.06 -1.32 1.58", "S -2.06 -1.32 -1.58"]}, "run_times": ["relaxation with r²SCAN+rVV10 in our DFT code (3 atoms): 6 s on 8 vCPUs (AMD EPYC).", "starting structures, relaxed by the learned potential PET-MAD-S 1.6 (77 atoms): 58 s on 4 vCPUs (AMD EPYC).", "r²SCAN+rVV10 relaxations in our DFT code, with searches for lower electronic states, 24 runs (77 to 78 atoms): 103 to 1,027 s each on 16 vCPUs (AMD EPYC, Intel Xeon).", "a search for resting places and paths, by the learned potential PET-MAD-S 1.6 (78 atoms): 887 s on 8 vCPUs (Intel Xeon).", "r²SCAN+rVV10 climbing elastic band in our DFT code, with a search for lower electronic states at its top, 2 runs (78 atoms): 2,161 to 7,584 s each on 16 vCPUs (AMD EPYC, Intel Xeon).", "single points in our DFT code, with searches for lower electronic states, by r²SCAN+rVV10, rev-vdW-DF2, RPBE, 5 runs (1 to 78 atoms): 41 to 1,657 s each on 16 vCPUs (AMD EPYC, AMD EPYC 9755).", "HSE06+rVV10 single point in our DFT code, started from r²SCAN+rVV10's, with searches for lower electronic states, 3 runs (78 atoms): 41 to 67 s each on one H100.", "single points in our DFT code, with searches for lower electronic states, by r²SCAN+rVV10 (77 atoms): 522 s on 16 vCPUs (AMD EPYC).", "HSE06+rVV10 single point in our DFT code, started from r²SCAN+rVV10's, with searches for lower electronic states, 2 runs (1 to 77 atoms): 19 to 68 s each on one H200.", "r²SCAN+rVV10 relaxation of the solid metal in our DFT code (2 atoms): 11 s on 8 vCPUs (AMD EPYC)."]}